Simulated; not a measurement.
{"formula": "ZnF2", "space_group": "Pbcn", "property": "surface energy and band edges", "of": {"face": "(0 1 0)", "termination": "2 F, with Zn at 0.28 Å beneath it as cut"}, "method": {"name": "r²SCAN on a slab, with HSE06 for the band edges that are marked so", "program": "dft", "known_error": "In our tests on ten faces, ionisation energies were on average 0.4 eV off in HSE06 and 0.8 in r²SCAN, and up to 1.1 and 1.7 too low (MgO), and seven faces' affinities 0.3 and 0.4 eV off on average, and up to 0.9 and 1.2; the surface energy is untested."}, "notes": ["The cut breaks 16.7 Zn–F (2.08 Å) bonds per nm², for the two new faces together.", "The slab is bare and stoichiometric. A learned potential (PET-OMat) chose its cut and starting positions, from which r²SCAN relaxed it, with its middle held. A reconstruction may have been missed.", "The remaining notes are on the crystal's structure and ground state.", "The gap of a halide in r²SCAN is typically 25 to 35% too narrow, by our tests."], "structure": {"cell": {"a": 4.675, "b": 5.659, "c": 5.138}, "sites": [["Zn", "4c", 0, 0.162, 0.25], ["F", "8d", 0.2315, 0.1121, 0.5804]], "relaxed_in": "r²SCAN", "starting_structure": "a calculated one from the Materials Project", "slab": {"atoms": 36, "thickness_A": 17.0, "surface_cell": {"a": 4.67, "b": 5.14, "gamma": 90.0}}}, "values": {"surface_energy_J_per_m2": 0.65, "ionisation_energy_eV": 8.37, "electron_affinity_eV": 3.94, "ionisation_energy_hse06_eV": 9.7, "electron_affinity_hse06_eV": 3.43, "gap_at_face_eV": 4.43, "tensile_surface_stress_averaged_over_directions_N_per_m": 0.7, "outer_atoms_move_out_from_slab_middle_A": {"F": -0.01}}, "ground_state": {"method": "r²SCAN", "program": "dft", "energy_above_hull_meV_per_atom": 0, "magnetic_order": "none"}, "run_times": {"this_property": ["The learned potential PET-OMat, first guess at the structure, which DFT may not use (12 atoms): 10 s on 4 vCPUs (Intel Xeon).", "The learned potential PET-OMat, screening and relaxations of candidate slabs, 3 runs (at most 128 atoms): from 45 s (1 face) to 4.2 min (14 faces) on 16 vCPUs, summing to 5.8 min.", "r²SCAN relaxation in a fixed cell (24 atoms, 16 k-points, cell with vacuum, 4 steps): 16 s on 4 vCPUs (AMD EPYC 9R45).", "r²SCAN single point, 2 runs: 5 s (12 atoms, 100 k-points) and 14 s (24 atoms, 20 k-points, cell with vacuum) on 4 vCPUs (AMD EPYC 9R45).", "r²SCAN relaxation in a fixed cell, 7 runs (cell with vacuum): from 7 s (24 atoms, 12 k-points, 3 steps) to 27 s (60 atoms, 12 k-points, 5 steps) on 16 vCPUs (AMD EPYC), summing to 1.9 min.", "r²SCAN single point, 6 runs (cell with vacuum): from 10 s (36 atoms, 20 k-points) to 19 s (60 atoms, 15 k-points) on 16 vCPUs (AMD EPYC), summing to 79 s.", "r²SCAN single point, 7 runs: from 7 s (12 atoms, 100 k-points) to 21 s (36 atoms, 6 k-points, cell with vacuum) on 4 vCPUs (AMD EPYC), summing to 96 s.", "r²SCAN single point with band energies, 4 runs (cell with vacuum): from 21 s (36 atoms, 20 k-points, bands at 28 k-points) to 44 s (60 atoms, 15 k-points, bands at 29 k-points) on 16 vCPUs (AMD EPYC), summing to 2.1 min.", "r²SCAN single point with band energies, 2 runs (12 atoms, bands at 1 k-point): 5 s (54 k-points) and 6 s (36 k-points) on 4 vCPUs (AMD EPYC).", "HSE06 single point with band energies (12 atoms, 36 k-points, bands at 3 k-points): 10 s on 16 vCPUs (AMD EPYC).", "HSE06 single point, 4 runs (cell with vacuum): from 15 s (24 atoms, 9 k-points) to 34 s (36 atoms, 6 k-points) on 16 vCPUs (AMD EPYC), summing to 1.7 min.", "Together these used 3.6 vCPU-hours.", "These runs were for 4 cuts of its faces together."]}}